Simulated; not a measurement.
{"formula": "NbFe4Ag", "space_group": "F-43m", "property": "relaxed structure and formation energy", "method": {"name": "r²SCAN", "program": "dft", "known_error": "On magnetic metals in our tests, it missed measured formation enthalpies by 0.08 eV per atom and volumes by 2% on average. Its competing phases and elements may have used any of our builds. Put on one zero, their energies agreed within 0.13 meV per atom in nine of ten, but about one magnetic run in fifty ended in another state."}, "notes": ["A learned potential took the relaxation's first steps, and DFT finished it. No distortion of lower symmetry was looked for, except any that an order of spins or orbitals brings, so the crystal may be unstable against one.", "The hull is built from a list of measured and predicted phases of these elements, in the same method. Most of those were relaxed by a learned potential and then loosely by DFT, which in a few left the potential's cell as it was.", "In our tests the cohesive energies of 22 transition metals missed by 0.4 eV per atom on average, and a compound carries its elements' errors in proportion.", "The states at the Fermi level are averaged over about 0.1 eV.", "The formation energy is relative to bcc Nb, ferromagnetic bcc Fe and fcc Ag.", "Our list of phases has no other structure of this formula, so none was compared.", "r²SCAN puts the magnetic metals Cr, Fe and Co too low in energy beside many of their compounds, so one that has been made can seem unstable, most of all where that element is among its competing phases. In our tests, the formation energies of CoSb, Co₂P, Zr₂Co, HfCo₂, FeGe, FeSi and Cr₃Si lay about 0.1 to 0.2 eV per atom above measured ones, but those of Pt's alloys with Cr or Fe (CrPt₃, FePt, FePt₃ and Fe₃Pt) lay about as far below.", "r²SCAN can give a metal moments that are too large, or that the real one lacks, and can choose the wrong order."], "values": {"formation_energy_eV_per_atom": 0.114, "energy_above_hull_meV_per_atom": 131, "cohesive_energy_eV_per_atom": 4.55, "band_gap_eV": 0.0, "states_at_fermi_level_per_eV_per_atom": 0.99, "unenhanced_sommerfeld_coefficient_mJ_per_K2_per_mol_of_atoms": 2.33, "density_g_per_cm3": 8.64, "volume_Å3_per_atom": 13.59, "magnetic_order": "ferrimagnetic", "kind_of_order_is_decided_in_this_method": true, "net_moment_μB_per_formula_unit": 8.33, "dimensions_of_bonding": 3, "is_polar": false, "nearest_neighbours_Å": {"Fe–Fe": 2.41, "Nb–Fe": 2.85, "Fe–Ag": 2.86}, "neighbours": {"Nb": "12 Fe at 2.85 Å and 4 Ag at 2.98 Å", "Fe": "6 Fe (3 at 2.41 and 3 at 2.45 Å), 3 Nb at 2.85 Å and 3 Ag at 2.86 Å [icosahedron]", "Ag": "12 Fe at 2.86 Å and 4 Nb at 2.98 Å"}, "lowest_mixture_of_other_formulas": [{"formula": "NbFe5", "space_group": "F-43m", "share_of_atoms": 0.739, "formation_energy_eV_per_atom": -0.019, "structure_is_from": "Alexandria"}, {"formula": "Ag", "share_of_atoms": 0.167}, {"formula": "Nb6Fe7", "space_group": "R-3m", "share_of_atoms": 0.094, "formation_energy_eV_per_atom": -0.033, "structure_is_from": "the Materials Project"}], "energy_above_that_mixture_meV_per_atom": 131}, "structure": {"cell": {"a": 6.884}, "sites": [["Nb", "4a", 0, 0, 0], ["Fe", "16e", 0.6261, 0.6261, 0.6261], ["Ag", "4c", 0.25, 0.25, 0.25]], "relaxed_in": "r²SCAN", "before_relaxation": {"source": "a calculated one from the Alexandria database", "space_group": "F-43m", "cell": {"a": 6.81}, "sites": [["Nb", "4a", 0, 0, 0], ["Fe", "16e", 0.6243, 0.6243, 0.6243], ["Ag", "4c", 0.25, 0.25, 0.25]]}}, "run_times": {"relaxation_and_ground_state": ["The learned potential PET-OMat, first guess at the structure, which DFT may not use (6 atoms): 7 s on 4 vCPUs (AMD EPYC).", "r²SCAN single point, 3 runs (6 atoms, spin-polarised): from 14 s (5×5×5 k-mesh) to 67 s (7×7×7 k-mesh, light settings) on 4 vCPUs (Intel Xeon), summing to 2.4 min.", "r²SCAN relaxation (6 atoms, 8×8×8 k-mesh, spin-polarised, 6 steps): 22 s on 4 vCPUs (Intel Xeon).", "r²SCAN relaxation (6 atoms, 8×8×8 k-mesh, spin-polarised, 2 steps): 13 s on 16 vCPUs (AMD EPYC).", "r²SCAN single point, 12 runs: from 6 s (6 atoms, 7×7×7 k-mesh, light settings) to 48 s (12 atoms, 216 k-points, spin-polarised, light settings) on 4 vCPUs (Intel Xeon), summing to 5.5 min.", "r²SCAN single point (12 atoms, 216 k-points, spin-polarised, light settings): 26 s on 16 vCPUs (Intel Xeon).", "r²SCAN single point with band energies (6 atoms, 10×10×10 k-mesh, bands at 108 k-points, spin-polarised): 51 s on 4 vCPUs (Intel Xeon).", "Together these used 47 vCPU-minutes."]}}